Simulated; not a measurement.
{"property": "capture of carriers at a defect's level", "host": "Hf₀.₅Zr₀.₅O₂ in hafnia's polar orthorhombic form, with Hf and Zr in alternate (001) planes", "formula": "HfZrO4", "space_group": "Pc", "defect": "W on a site of Hf next to Y on a site of Zr", "symbol": "W_Hf–Y_Zr", "level": "(0/-1)", "series": ["Capture at the levels of W_Hf–Y_Zr in Hf₀.₅Zr₀.₅O₂ in hafnia's polar orthorhombic form, with Hf and Zr in alternate (001) planes", "Capture at the (0/-1) level of W_Hf in Hf₀.₅Zr₀.₅O₂ in hafnia's polar orthorhombic form, with Hf and Zr in alternate (001) planes, alone and with a neighbouring defect", "Capture at the (0/-1) level of Y_Zr in Hf₀.₅Zr₀.₅O₂ in hafnia's polar orthorhombic form, with Hf and Zr in alternate (001) planes, alone and with a neighbouring defect"], "method": "Every value is calculated by DFT, and not measured, in our plane-wave PAW DFT code. Each is under its method's name: the screened hybrid HSE06; DD-r²SCAN, which is r²SCAN with a share of 1/ε∞ = 0.205 of unscreened exact exchange; the middle-range hybrid HISS; or plain r²SCAN, whose gap is too narrow. The cell has 144 sites, on r²SCAN's lattice, with one mean-value k-point and smooth cutoffs centred on 510 eV (HSE06 and HISS) and 540 eV (DD-r²SCAN and r²SCAN). Each charge's start came from a search of many sites, shapes and spins in r²SCAN and HSE06, on an earlier build. HSE06 relaxed those starts. To find two states that a downhill path joins, one charge's structure is then given the other charge and relaxed. Each method relaxed both states at those spins, and followed each along the line through the minima, with closed shells kept unpolarised. Lower electronic states were searched for at both minima's structures, and not at the other points. The points take a looser SCF tolerance than the default, which moved a test's energy by under 0.2 meV. Where the carrier leaves its orbital on the defect, the difference of the two curves is extended as a straight line. Levels have Kumagai and Oba's correction (Phys. Rev. B 89, 195205), and count from that method's own band edges. The ions beyond the cell are added, as a second vibration that a point charge displaces, to the relaxation energies, Huang–Rhys factors, light, barriers and cross-sections. Cross-sections follow Alkauskas, Yan and Van de Walle (Phys. Rev. B 90, 075202), on each method's anharmonic curves. All take HSE06's electron–phonon coupling with the bands within 26 meV of the edge, uncorrected for the cell's charge, and a point charge's Sommerfeld factor at HSE06's harmonic mean mass. That analysis is by our own code. There is no spin–orbit coupling, dispersion term, vibrational entropy or narrowing of the gap by vibrations.", "lab_check": {"result": "This kind missed most of the marks that were set before it was compared with measurements. Only its levels passed. The figures are HSE06's, mostly for Si, Ge and GaN, and no gate oxide or silicon nitride was checked.", "levels": "Passed in HSE06 and DD-r²SCAN, and missed in the other two. 55 of 57 were found, and missed by 0.13 eV on average (10% of the gap), and by up to 0.67. DD-r²SCAN's missed by 0.13, HISS's by 0.18 and r²SCAN's by 0.28. Differences within a host missed by 0.14 eV, which is 90% of their mean size, though those over 0.2 eV had the right sign in 93% of pairs. The only three in oxides (Ga₂O₃ and ZnO) were all about 0.4 eV too shallow (34 to 71% of their depth). HSE06's gaps of GaN and AlN are 8% too narrow, and the other hybrids' 5 to 16% too wide. Oxides' gaps may be further off.", "relaxation_energies": "Missed. 20 were too large by 0.17 eV on average (53% of the measured mean), as an offset and not a factor, and the other hybrids' were larger still. In GaN about 0.07 eV of that comes from how the measured ones are defined. Changes within a host were good to 28%, and those over 0.1 eV had the right sign in 96% of pairs. Ten phonon energies were 37% too low, largely as they leave out the ions beyond the cell.", "light": "Missed. All 16 energies were too low, by 0.45 eV on average (17%; DD-r²SCAN's missed by 12% and HISS's by 11%) and by up to 1.3 in ZnO, though changes over 0.2 eV within a host all had the right sign. Ten widths in GaN were within 11% on average, but their order was unreliable.", "cross_sections": "Missed badly. 30 of 44 got a value. The 16 that release under three times their relaxation energy were off by a median factor of 10, and by up to 10⁵. The other 14 were off by a median factor of about 6,000, and by up to 10¹⁰ or more, nearly all too low, as were all 7 at attractive centres.", "barriers": "Missed. The cross-sections' own had a value for only 11, which missed by 0.02 eV on average, or as much as their size. Of the 16 classical barriers on the curves, 8 were under 0.1 eV, and the rest were 0.12 to 2.3 eV. So a high barrier or a small cross-section here doesn't show that the real capture is slow."}, "known_error": "A random sample, of 69 levels of 25 defects, was repeated in HSE06 in a cell about twice as large, at one k-point. In gaps over 2 eV the levels moved by 0.3% of the gap on average, the relaxation energies by 1.5% of their mean and the barriers by 5% of theirs. In narrower gaps those were 1.3%, 7% and 27%, the last mostly in a few cases. Cross-sections typically moved under twofold, but at worst by over 10⁵ (in Ge). By the later, fuller set of those repeats, about one in nine distances between the minima, and one in seven Huang–Rhys factors, moved by 10% or more. Searching 26 crossings in all coordinates changed their barriers by about 20% of their mean, and lowered 5 by over 0.1 eV. In a small cell, VASP's HSE06 repeated 172 sums of the two relaxation energies to 0.3% of their mean in the wider gaps, and to 0.5% in the narrower. In one more it ended in another electronic state, and was 55% higher. A barrier that rests on an extended curve is rough. Searching 61 defects again, with three times the random moves, found a lower state at 7 of their 183 stable charges (4%).", "definitions": "Q is the mass-weighted distance along the straight line from the higher charge's minimum (x = 0) to the lower's (x = 1). A charge's relaxation energy is its energy at the other's structure above its own minimum. Its phonon energy is from the cell's curvature along Q about that minimum, and its Huang–Rhys factor counts the phonons in its relaxation. A barrier on the curves is the least classical energy at which the two states meet, with the carrier at its band's edge. Tunnelling or a crossing off the line can make a real activation energy far lower, and a repulsive centre's field adds to it. Marcus's is (released − λ)²/4λ, for the mean relaxation energy λ, where the two are within twofold. A capture is inverted if it releases more than the final charge's relaxation energy. Light's energies are vertical ones, between the level and that band's edge. They're given where they lie in the gap and both charges keep the carrier on the defect, and don't show that it glows. A width is at half height, for a Gaussian. It takes one vibration along the line for all those in the cell, and so is narrower than they would give wherever soft and stiff ones both take part. A cross-section is for direct capture by many phonons alone, into one final structure, and is the coefficient over √(3kT/m), with the density-of-states mass. It leaves out capture through excited or hydrogen-like states, other vibrations, Auger capture and light, so a real one can be far larger. The carrier is taken to be in its band, though many oxides trap holes by themselves. A host's atom between the sites, with an empty site beside it, has sometimes just swung aside by about 1 Å, with its bonds whole. A small v is a vacancy.", "notes_with_values_in_HSE06_unless_they_name_another_method": ["In this host HSE06 traps a hole with no defect, about 0.35 eV from its band's edge. So a defect binds one only by as much as its level is deeper than that."], "band_gap_eV": {"HSE06": 5.62, "DD-r²SCAN": 6.33, "HISS": 6.49, "r²SCAN": 4.47}, "level_above_valence_band_eV": {"HSE06": 3.71, "DD-r²SCAN": 3.96, "HISS": 4.15, "r²SCAN": 3.02}, "distance_between_the_minima_u½Å": {"HSE06": 1.71, "DD-r²SCAN": 1.72, "HISS": 1.68, "r²SCAN": 1.65}, "longest_move_of_an_atom_Å": {"HSE06": 0.12, "DD-r²SCAN": 0.13, "HISS": 0.13, "r²SCAN": 0.12}, "part_of_each_relaxation_energy_from_ions_beyond_the_cell_eV": 0.29, "states": [{"charge": 0, "net_spin_μB": 1, "structure_in_HSE06": "One Y lies on a 7-fold site of Zr, with 8 O at 2.21 to 3.03 Å. One W lies on a 7-fold site of Hf, with 7 O at 1.87 to 2.25 Å. Those two atoms are 3.73 Å apart.", "relaxation_energy_eV": {"HSE06": 0.96, "DD-r²SCAN": 0.99, "HISS": 1.04, "r²SCAN": 0.88}, "phonon_energy_meV": {"HSE06": 45, "DD-r²SCAN": 46, "HISS": 49, "r²SCAN": 43}, "Huang_Rhys_factor": {"HSE06": 18.0, "DD-r²SCAN": 19.0, "HISS": 19.0, "r²SCAN": 17.0}}, {"charge": -1, "net_spin_μB": 2, "structure_in_HSE06": "One Y lies on a 7-fold site of Zr, with 8 O at 2.18 to 3.06 Å. One W lies on a 7-fold site of Hf, with 7 O at 1.96 to 2.28 Å. Those two atoms are 3.74 Å apart.", "relaxation_energy_eV": {"HSE06": 0.97, "DD-r²SCAN": 1.01, "HISS": 1.06, "r²SCAN": 0.87}, "phonon_energy_meV": {"HSE06": 44, "DD-r²SCAN": 45, "HISS": 47, "r²SCAN": 42}, "Huang_Rhys_factor": {"HSE06": 19.0, "DD-r²SCAN": 20.0, "HISS": 20.0, "r²SCAN": 17.0}}], "electron_capture": {"reaction": "W_Hf–Y_Zr(0) + e⁻ → W_Hf–Y_Zr(-1)", "centre": "neutral", "energy_released_eV": {"HSE06": 1.91, "DD-r²SCAN": 2.37, "HISS": 2.34, "r²SCAN": 1.45}, "Marcus's_barrier_eV": {"HSE06": 0.23, "DD-r²SCAN": 0.47, "HISS": 0.4, "r²SCAN": 0.09}, "emitted_light_eV": {"HSE06": 0.94, "DD-r²SCAN": 1.36, "HISS": 1.28, "r²SCAN": 0.58}, "its_width_at_0_K_eV": {"HSE06": 0.54, "DD-r²SCAN": 0.56, "HISS": 0.58}, "absorbed_light_that_frees_the_carrier_eV": {"HSE06": 2.87, "DD-r²SCAN": 3.36, "HISS": 3.39, "r²SCAN": 2.32}, "doubts_on_the_cross_section": "With the coupling at W_Hf–Y_Zr(0) instead, HSE06 gives 1.2e-19 cm².", "direct_multiphonon_cross_section_at_300_K_cm²": {"HSE06": 4.1e-18, "DD-r²SCAN": 3.9e-20, "HISS": 1.9e-19, "r²SCAN": 7.1e-17}, "its_range_among_the_hybrids_in_decades": 2.0, "in_HSE06": {"coupling_eV_per_u½Å": 0.0091, "coupling_taken_at": "W_Hf–Y_Zr(-1)", "Sommerfeld_factor_at_300_K": 1.0, "coefficient_at_300_K_cm³_per_s": 3.5e-11, "cross_section_cm²": {"150 K": 2.6e-18, "450 K": 8e-18}, "its_activation_energy_near_300_K_eV": 0.03}}, "hole_capture": {"reaction": "W_Hf–Y_Zr(-1) + h⁺ → W_Hf–Y_Zr(0)", "centre": "attractive", "energy_released_eV": {"HSE06": 3.71, "DD-r²SCAN": 3.96, "HISS": 4.15, "r²SCAN": 3.02}, "barrier_rests_on_an_extended_curve_in": "HSE06, DD-r²SCAN, HISS and r²SCAN", "barrier_on_the_curves_eV": {"HISS": "over 2.5"}, "Marcus's_barrier_eV": {"HSE06": 1.95, "DD-r²SCAN": 2.18, "HISS": 2.28, "r²SCAN": 1.32}, "emitted_light_eV": {"HSE06": 2.75, "DD-r²SCAN": 2.97, "HISS": 3.11, "r²SCAN": 2.14}, "its_width_at_0_K_eV": {"HSE06": 0.54, "DD-r²SCAN": 0.54, "HISS": 0.57, "r²SCAN": 0.52}, "absorbed_light_that_frees_the_carrier_eV": {"HSE06": 4.68, "DD-r²SCAN": 4.97, "HISS": 5.21, "r²SCAN": 3.89}, "doubts_on_the_cross_section": "In HSE06 the capture releases over three times its relaxation energy, where one vibration gives far too little, and other routes usually take over. An attractive centre often captures much faster through its hydrogen-like states.", "direct_multiphonon_cross_section_at_300_K_cm²": {"HSE06": "under 1e-24", "DD-r²SCAN": "under 1e-24", "HISS": "under 1e-24", "r²SCAN": "under 1e-24"}, "in_HSE06": {"coupling_eV_per_u½Å": 0.0027, "coupling_taken_at": "W_Hf–Y_Zr(0)", "Sommerfeld_factor_at_300_K": 9.0}}, "agreement_between_methods": {"the_level_lies": {"in the gap's upper half": "HSE06, DD-r²SCAN, HISS and r²SCAN"}, "the_lower_barrier_on_the_curves_is": {"the electron's": "HSE06, DD-r²SCAN, HISS and r²SCAN"}, "the_electron's_capture_is": {"inverted": "HSE06, DD-r²SCAN, HISS and r²SCAN"}, "the_hole's_capture_is": {"inverted": "HSE06, DD-r²SCAN, HISS and r²SCAN"}, "range_of_λ_among_the_hybrids_as_percent_of_its_mean": 9}, "atoms_in_HSE06": {"orbital_that_takes_the_carrier": "By Löwdin's projections at x = 0.5 and one k-point, which can make like atoms differ, it has 69% on W1 (mostly d) and 6% on O1 (mostly p), and 1% on the half of the atoms that is furthest from the defect.", "bonds_and_near_distances_that_change_most_Å_from_0_to_-1": ["Hf2–O3 2.375 → 2.257", "O2–W1 1.938 → 2.052", "O2–Hf1 2.247 → 2.146", "Zr1–O1 2.204 → 2.112", "O1–W1 1.872 → 1.959", "O3–W1 1.995 → 2.079"], "columns": "atom | place at x = 0, in Å from the defect's middle | move to x = 1, in Å | moments at x = 0 and 1, in μB | Bader charges likewise", "nearest_atoms": ["Y1 | -0.17 1.33 1.29 | 0.01 -0.01 -0.01 | 0.00 0.01 | 2.28 2.27", "W1 | 0.17 -1.33 -1.29 | 0.01 -0.05 0.02 | 0.76 1.52 | 2.88 2.50", "O1 | 0.64 -0.50 0.32 | 0.08 0.07 0.03 | 0.00 0.04 | -1.27 -1.33", "O2 | -0.73 0.22 -2.02 | -0.03 0.07 0.02 | 0.05 0.06 | -1.30 -1.34", "O3 | 1.09 -2.60 -2.52 | 0.09 -0.09 -0.02 | 0.02 0.05 | -1.31 -1.35", "O4 | 1.81 -0.32 -2.02 | 0.03 0.02 -0.05 | 0.03 0.04 | -1.33 -1.34", "O5 | -1.20 -2.31 -0.07 | -0.05 -0.01 0.01 | 0.03 0.04 | -1.34 -1.35", "O6 | 1.24 2.43 2.58 | 0.00 0.00 0.00 | 0.00 0.00 | -1.40 -1.40", "O7 | 1.38 -2.76 -0.06 | -0.03 -0.01 0.01 | 0.02 0.03 | -1.35 -1.35", "O8 | -1.43 -2.30 -2.53 | -0.01 -0.03 -0.03 | 0.01 0.02 | -1.35 -1.36", "O9 | -0.83 0.31 3.20 | 0.01 0.01 0.01 | 0.00 0.00 | -1.39 -1.39", "O10 | -2.04 0.32 0.48 | -0.01 0.01 0.01 | 0.00 0.00 | -1.36 -1.37", "O11 | -1.32 2.78 -0.06 | 0.00 0.01 0.00 | 0.00 0.00 | -1.40 -1.41", "O12 | -1.49 2.75 2.58 | 0.00 0.01 0.00 | 0.00 0.00 | -1.39 -1.39", "Zr1 | 2.45 -1.37 1.23 | -0.03 0.03 -0.01 | 0.01 0.02 | 2.74 2.73", "Hf1 | -2.52 1.35 -1.26 | 0.03 -0.01 -0.01 | 0.01 0.01 | 2.78 2.77", "Hf2 | 2.79 -3.72 -1.28 | -0.01 0.02 -0.02 | 0.00 0.01 | 2.77 2.77"]}, "curves_in_HSE06": {"columns": "x | Q in u½Å | the cell's energy in eV above its own minimum, of W_Hf–Y_Zr(0) | of W_Hf–Y_Zr(-1). Brackets mark a point that the curve leaves out, as one charge's electrons are changing their state there or before it, and a dash one that wasn't obtained.", "points": ["-1.82 | -3.11 | 2.610 | –", "-1.36 | -2.32 | 1.411 | (3.283)", "-0.90 | -1.55 | 0.610 | 2.435", "-0.45 | -0.77 | 0.147 | 1.431", "0.00 | 0.00 | 0.000 | 0.682", "0.25 | 0.43 | 0.044 | 0.383", "0.50 | 0.86 | 0.172 | 0.170", "0.75 | 1.28 | 0.383 | 0.042", "1.00 | 1.71 | 0.673 | 0.000", "1.45 | 2.49 | 1.395 | 0.138", "1.95 | 3.33 | (2.433) | 0.598", "2.45 | 4.19 | – | 1.399", "2.98 | 5.10 | – | 2.602"]}, "host_crystal": {"primitive_cell_Å": ["0.0000 5.0511 0.0000", "-0.0077 0.0000 5.0781", "5.2654 0.0000 -0.0080"], "supercell_matrix": [[-2, 1, -1], [1, -2, -1], [-1, -2, 1]], "nearest_image_Å": 12.5, "means_over_directions_in_r²SCAN": {"optical_permittivity": 4.88, "static_permittivity": 23.6, "mean_longitudinal_optical_phonon_meV": 83}, "masses_of_one_band_and_valley_in_HSE06": {"electron": {"density_of_states": 1.8, "harmonic_mean": 1.8}, "hole": {"density_of_states": 2.5, "harmonic_mean": 1.7}}}, "run_times": ["HSE06 relaxation and search for lower electronic states in our DFT code, 3 runs (144 atoms): 32 to 56 s each on one H100.", "HSE06 in our DFT code: both charges' relaxations, the points of both curves, and the searches for lower electronic states (144 atoms): 307 s on one H100.", "HSE06 relaxation of the perfect supercell, and band edges in the primitive cell, in our DFT code (144 atoms): 24 s on one H200.", "HSE06 electron–phonon couplings with the band edges in our DFT code (144 atoms): 191 s on one H100.", "DD-r²SCAN in our DFT code: both charges' relaxations, the points of both curves, and the searches for lower electronic states (144 atoms): 345 s on one H100.", "DD-r²SCAN relaxation of the perfect supercell, and band edges in the primitive cell, in our DFT code (144 atoms): 24 s on one H200.", "HISS in our DFT code: both charges' relaxations, the points of both curves, and the searches for lower electronic states (144 atoms): 381 s on one H100.", "HISS relaxation of the perfect supercell, and band edges in the primitive cell, in our DFT code (144 atoms): 34 s on one H200.", "r²SCAN in our DFT code: both charges' relaxations, the points of both curves, and the searches for lower electronic states (144 atoms): 1,394 s on 32 vCPUs (AMD EPYC 9755).", "r²SCAN relaxation of the perfect supercell, and band edges in the primitive cell, in our DFT code (144 atoms): 17 s on 32 vCPUs (AMD EPYC)."]}